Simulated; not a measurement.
{"formula": "BeZnSi2P4", "space_group": "I-4", "property": "point defect", "of": {"defect": "C on P's site"}, "method": {"name": "r²SCAN supercell at one k-point, searched from several starting structures in PBEsol, corrected for its size, and set against HSE06's band edges", "program": "VASP 6.6.1, with our DFT code for the band edges and the permittivity, and pydefect 0.10.1 for the correction", "known_error": "Twenty-four acceptors' levels were 0.26 eV from measured ones on average, and mostly too deep; formation energies were 0.5 eV off for Schottky and Frenkel pairs, nearly all in halides, and a like calculation of neutral oxygen vacancies was 0.8 eV off."}, "notes": ["Charges from +1 to −1 were calculated, in a supercell of 48 atoms whose images lie 9.8 Å apart. There, at one mean-value k-point, away from Γ, VASP relaxed ten defect structures with PBEsol, and then, with r²SCAN, the best at each charge that the defect held. A relaxation stops, often at its first step in the second functional, once it is predicted to gain under 4 meV more in the first or 8 meV in the second, and that gain is counted. One that runs out of steps may have up to 50 meV left. The size correction (after Kumagai and Oba) uses a static permittivity of 10.5 to 10.8 by axis.", "Only the nearest neighbours are listed, so longer bonds may be left out.", "The remaining notes are on the crystal's structure and ground state.", "The gap in r²SCAN is typically 20 to 30% too narrow, by our tests."], "caution": "Some of these results are doubtful; see the notes after them.", "structure": {"cell": {"a": 5.242, "c": 10.356}, "sites": [["Be", "2a", 0, 0, 0], ["Zn", "2c", 0, 0.5, 0.25], ["Si", "2b", 0, 0, 0.5], ["Si", "2d", 0, 0.5, 0.75], ["P", "8g", 0.2372, 0.2519, 0.8803]], "relaxed_in": "r²SCAN", "starting_structure": "a calculated one from the Open Quantum Materials Database"}, "values": {"host_band_gap_eV": 1.97, "stable_charges": [0, -1], "transition_levels": [{"charges": "0/-1", "above_valence_band_eV": 0.07, "below_conduction_band_eV": 1.9, "kind": "shallow acceptor"}], "formation_energy_with_fermi_level_at_valence_band_top_eV": {"0": 2.52, "-1": 2.59}, "formation_energy_with_fermi_level_in_mid_gap_eV": 1.61, "growth_for_these_energies": {"favours_the_defect": "most", "chemical_potentials_from_elements_at_0_K_eV": {"C": 0.0, "P": -0.39}, "in_equilibrium_with": ["the phases into which the crystal would decompose, in its place", "elemental C", "solid BeSiP₂ from the Materials Project", "solid Be₂C from the Materials Project", "solid SiC from the Materials Project"]}}, "ground_state": {"method": "r²SCAN", "program": "our DFT code", "energy_above_hull_meV_per_atom": 10, "magnetic_order": "none"}, "notes_on_the_results": {"notes": ["Aligned by the mean electrostatic potential, HSE06's valence-band top lies 0.33 eV below r²SCAN's, and its conduction-band bottom 0.07 eV above r²SCAN's, whose gap is 1.58 eV with the supercell's settings. Unless it is said below, a deep level stays put while those edges move, so its depth changes by that edge's shift.", "The level (0/−1) is shallow: no deeper state of its hole was found by a search that began in PBEsol, and a hydrogen-like model with a calculated band mass of 0.57 free-electron masses binds it by roughly 0.069 eV.", "At a charge of −1, it has 1 Be at 1.87 Å, 2 Si at 1.87 Å and 1 Zn at 2.09 Å, where P had 1 Be at 2.20 Å, 2 Si at 2.26 Å and 1 Zn at 2.34 Å.", "These energies put the crystal 10 meV per atom above its competing phases of other formulas, which is within the functional's error, so it is taken as level with them, which narrows the chemical potentials' range or fixes them.", "With the Fermi level at the valence-band top, the formation energy is 3.93 eV at a charge of +1. By these runs that charge is never stable, and in a larger cell the defect may not keep it."]}, "run_times": {"this_property": ["Our DFT code, r²SCAN single point (8 atoms, 75 k-points): 6 s on 4 vCPUs (AMD EPYC).", "Our DFT code, HSE06 single point with band energies (8 atoms, 75 k-points, bands at 4 k-points): 61 s on 16 vCPUs (AMD EPYC).", "Our DFT code, r²SCAN single point with band energies (8 atoms, 128 k-points, bands at 4 k-points): 9 s on 4 vCPUs (AMD EPYC).", "Our DFT code, r²SCAN DFPT Γ-point phonons, permittivity and Born charges with their ground state (8 atoms, 5×5×5 k-mesh, further k-points of its own for the field's response): 15 s on 16 vCPUs (AMD EPYC).", "pydefect, finite-size charge corrections, 9 runs: 2 to 3 s each on 4 vCPUs (AMD EPYC), summing to 26 s.", "Its runs, timed or not, include those on the perfect crystal, and any on an element, but not those behind its hull of competing phases."]}}